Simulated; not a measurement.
{"formula": "Ca4Bi6O13", "space_group": "Amm2", "property": "electronic permittivity and Born charges", "method": {"name": "HSE06 perturbation theory, with the ions held, on the structure from r²SCAN", "program": "dft", "known_error": "In our tests of HSE06 on 19 crystals without moments, the electronic permittivity was typically 2% from the measured one, and at worst 35% too low."}, "notes": ["Those differ slightly, which adds to the error of any difference between the runs, and can by itself fail a check.", "The indices and the reflectance, at normal incidence, hold well below the gap and above the vibrations, and the polarisability is by Clausius and Mossotti's relation. A single permittivity is a mean over directions, and the single index and the reflectance follow from the mean electronic permittivity. The principal indices are listed lowest first, and the birefringence is their spread.", "Tensors have x along a and y in the plane of a and b, and a Born tensor is that of the atom at its site's listed position, with a row for each direction of the field. An element's sites are numbered in the structure's order.", "The structure's stability wasn't tested in HSE06.", "The values leave out spin–orbit coupling.", "The remaining notes are on the crystal's structure and ground state.", "With spin–orbit coupling a gap in r²SCAN is usually too narrow, so it needn't be nearer the real one than the gap without."], "caution": "Some of these results are doubtful; see the notes after them.", "values": {"electronic_permittivity": 4.72, "refractive_index": 2.17, "principal_refractive_indices": [2.104, 2.108, 2.3], "birefringence": 0.196, "reflectance_below_the_gap": 0.137, "electronic_polarisability_Å3_per_formula_unit": 49.5, "electronic_permittivity_tensor": [[5.29, 0, 0], [0, 4.43, 0], [0, 0, 4.44]], "born_charges_e": [{"site": "Ca", "mean": 2.5, "tensor": [[2.1, -0.04, 0], [-0.01, 2.88, 0.44], [0.02, 0.08, 2.53]]}, {"site": "Bi1", "mean": 3.4, "tensor": [[3.29, 0, -0.74], [0, 3.62, 0], [-0.48, 0, 3.28]]}, {"site": "Bi2", "mean": 3.8, "tensor": [[5.18, 0, 0], [0, 2.82, 0.01], [0, 0.3, 3.39]]}, {"site": "Bi3", "mean": 3.9, "tensor": [[5.5, 0, 0], [0, 2.76, -0.59], [0, -0.25, 3.44]]}, {"site": "O1", "mean": -2.95, "tensor": [[-5.7, 0, 0], [0, -1.25, 0], [0, 0, -1.91]]}, {"site": "O2", "mean": -2.22, "tensor": [[-1.96, 0, 0], [0, -2.7, -0.54], [0, -0.63, -1.99]]}, {"site": "O3", "mean": -2.19, "tensor": [[-1.95, 0, 0], [0, -2.77, -0.45], [0, -0.46, -1.84]]}, {"site": "O4", "mean": -2.66, "tensor": [[-3.48, -0.04, 0.08], [0.1, -2.16, 0.41], [0, 0.36, -2.35]]}, {"site": "O5", "mean": -2.45, "tensor": [[-2.22, -0.19, 0.35], [0.05, -2.28, 1.21], [0.11, 0.9, -2.85]]}]}, "structure": {"cell": {"a": 7.229, "b": 17.473, "c": 5.935}, "sites": [["Ca", "8f", 0.2469, 0.2147, 0], ["Bi", "4c", 0.2723, 0, 0.0707], ["Bi", "4d", 0, 0.1118, 0.5495], ["Bi", "4e", 0.5, 0.1136, 0.558], ["O", "2a", 0, 0, 0.168], ["O", "4d", 0, 0.217, 0.7156], ["O", "4e", 0.5, 0.2203, 0.706], ["O", "8f", 0.2433, 0.1536, 0.3559], ["O", "8f", 0.267, 0.0895, 0.8401]], "relaxed_in": "r²SCAN", "starting_structure": "a calculated one from the Materials Project"}, "ground_state": {"method": "r²SCAN", "program": "dft", "energy_above_hull_meV_per_atom": 4, "magnetic_order": "none"}, "notes_on_the_results": {"notes": ["The field's k-mesh was a little too coarse. So HSE06's response is corrected by two thirds of the change that r²SCAN shows from that mesh to a converged one, since HSE06's electronic permittivity changed by about that share in our tests. Uncorrected, the mean electronic permittivity is 4.63.", "The remaining notes are on the crystal's structure and ground state.", "The crystal's relaxation began in space group Pm with 23 atoms in the primitive cell, and ended within 0.03 Å of the higher symmetry of space group Amm2.", "Without spin–orbit coupling, a wide gap in r²SCAN of an oxide of Bi is typically within about 10% of the measured edge of absorption."]}, "run_times": {"this_property": ["HSE06 single point (23 atoms, 12 k-points): 25 s on 16 vCPUs (AMD EPYC).", "HSE06 DFPT permittivity and Born charges with their ground state (23 atoms, 12 k-points): 18 min on 16 vCPUs (AMD EPYC).", "r²SCAN DFPT permittivity and Born charges with their ground state (23 atoms, 12 k-points): 94 s on 16 vCPUs (AMD EPYC).", "r²SCAN DFPT permittivity and Born charges with their ground state (23 atoms, 54 k-points, further k-points of its own for the field's response): 2.0 min on 16 vCPUs (AMD EPYC).", "Together these used 5.8 vCPU-hours."]}}